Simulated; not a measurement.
{"formula": "La2O2(SO4)", "space_group": "C2/c", "property": "relaxed structure and ground state", "method": {"name": "r²SCAN0", "program": "dft", "in_general": "The crystal is relaxed with density functional theory in a plane-wave PAW code, using r²SCAN0, a hybrid of r²SCAN with a quarter of exact exchange, with spin. DFT starts from a learned potential's guess (PET-MAD or PET-OMat) where that lies near the starting structure, and from the starting structure too where the guess goes far. A few collinear magnetic orders are tried wherever a moment survives, and the relaxation keeps the starting symmetry unless such an order lowers it. All this is at 0 K, for perfectly ordered crystals, without zero-point energy, spin–orbit coupling, a Hubbard U or long-range dispersion forces. Here r²SCAN relaxes each crystal first and searches its magnetic orders. r²SCAN0 then relaxes it again on a coarser k-mesh, and its energy is corrected to the usual mesh by the change that r²SCAN shows between the two. In HSE06, where we tested it, that leaves an error of about 2 meV per atom in an insulator, and up to 20 in a metal. Where both functionals give a crystal no moments and a gap of over 0.15 eV, and r²SCAN shows that the coarser mesh displaces its structure, that is corrected in the same way."}, "structure": {"cell": {"a": 14.354, "b": 4.272, "c": 8.353, "beta": 107.05}, "sites": [["La", "8f", 0.1673, 0.0057, 0.0836], ["S", "4e", 0, 0.4422, 0.25], ["O", "8f", 0.0009, 0.2399, 0.3933], ["O", "8f", 0.0882, 0.3664, 0.7929], ["O", "8f", 0.2473, 0.487, 0.6236]], "relaxed_in": "r²SCAN0", "starting_structure": "a calculated one from the Materials Project", "before_relaxation": {"space_group": "C2/c", "cell": {"a": 14.371, "b": 4.28, "c": 8.373, "beta": 107.07}, "sites": [["La", "8f", 0.1673, 0.0059, 0.0836], ["S", "4e", 0, 0.442, 0.25], ["O", "8f", 0.0009, 0.2387, 0.3939], ["O", "8f", 0.0887, 0.3661, 0.7932], ["O", "8f", 0.2473, 0.4868, 0.6236]]}}, "values": {"volume_Å3_per_atom": 13.6, "density_g_per_cm3": 5.51, "formation_energy_eV_per_atom": -3.034, "band_gap_eV": 7.93, "least_direct_gap_eV": 8.11, "magnetic_order": "none"}, "notes_on_the_results": {"notes": ["Relaxed La₂O₂(SO₄): space group C2/c, 18 atoms in the primitive cell, 13.60 Å³ per atom, 5.51 g/cm³", "Neighbours: La has 8 O at 2.37 to 2.83 Å [1 more O at 3.40 Å]. S has 4 O (2 at 1.46 and 2 at 1.47 Å). O1 has 1 S at 1.47 Å and 2 La at 2.67 Å. O2 has 1 S at 1.46 Å and 2 La at 2.82 and 2.83 Å. O3 has 4 La at 2.37 to 2.43 Å. The shortest La–La distance is 3.73 Å.", "Formation energy: −3.034 eV per atom, from double hcp La (space group P6_3/mmc), orthorhombic S₈ (space group Fddd) and O₂ molecules.", "Magnetism: no moments.", "r²SCAN had relaxed the crystal to 13.77 Å³ per atom.", "Band gap (r²SCAN0): 7.93 eV, indirect, from a point near k = (0.55, 0.3, −0.4) to Γ. The least direct gap is 8.11 eV, at a point near k = (0.44, 0.34, −0.18). On this structure r²SCAN's gap is 5.35 eV, and its least direct gap is 5.55 eV. Here k is in the reciprocal axes of the conventional cell."]}, "run_times": {"this_calculation": ["r²SCAN single point, 2 runs (18 atoms): 12 s (36 k-points, spin-polarised) and 15 s (16 k-points) on 4 vCPUs.", "r²SCAN single point, 2 runs (18 atoms, 200 k-points): 8 to 11 s each on 16 vCPUs.", "r²SCAN relaxation (18 atoms, 36 k-points, 6 steps): 7 s on 16 vCPUs (AMD EPYC).", "r²SCAN0 relaxation (18 atoms, 16 k-points, 6 steps): 27 s on 16 vCPUs (AMD EPYC).", "r²SCAN single point with band energies (18 atoms, 36 k-points, bands at 99 k-points): 10 s on 16 vCPUs (Intel Xeon).", "r²SCAN single point with band energies, 2 runs (18 atoms, 36 k-points): 19 s (bands at 15 k-points) and 40 s (bands at 35 k-points) on 4 vCPUs (Intel Xeon).", "r²SCAN0 single point with band energies (18 atoms, 30 k-points, bands at 3 k-points): 28 s on 16 vCPUs (Intel Xeon).", "Together these used 30 vCPU-minutes."]}}